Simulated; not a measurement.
{"formula": "KAuNpSe3", "space_group": "Cmcm", "property": "relaxed structure and formation energy", "method": {"name": "r²SCAN+rVV10", "program": "dft", "known_error": "On compounds of Pa to Cm in our tests, with or without rVV10, it missed over 50 measured formation enthalpies by 0.07 to 0.08 eV per atom and 147 volumes by 2.2% on average."}, "notes": ["A learned potential took the relaxation's first steps, and DFT finished it. No distortion of lower symmetry was looked for, except any that an order of spins or orbitals brings, so the crystal may be unstable against one.", "The values with spin–orbit coupling rest on a further run, with no atom moved and the spins started along c. All the others leave it out. With Pa to Cm we haven't tested the coupling's effect on the formation energy against measurement, and it can differ much between functionals and between programs.", "The hull is built from a list of measured and predicted phases of these elements, in the same method. Most of those were relaxed by a learned potential and then loosely by DFT, which in a few left the potential's cell as it was.", "In our tests the cohesive energies of 22 transition metals missed by 0.4 eV per atom on average, and a compound carries its elements' errors in proportion.", "In our tests the cohesive energies of Th to Cm missed by up to 1 eV per atom.", "A label such as Se1 counts that element's sites, in the structure's order.", "The formation energy is relative to bcc K, fcc Au, α-Np and trigonal Se.", "Our list of phases has no other structure of this formula, so none was compared.", "A partly filled 5f shell has several states in r²SCAN, and a calculation can end in one that is up to 0.1 eV per atom above the lowest, with another gap and another ranking of the magnetic orders.", "The moments on neptunium are the spins alone, without the orbital moment, which opposes the spin and is usually as large or larger. The real moments on neptunium, and their order, may be quite different, or they may vanish.", "Neptunium has no stable isotope, so this crystal is radioactive.", "r²SCAN+rVV10 can choose the wrong magnetic order, or give one to a crystal that really has none."], "caution": "Some of these results are doubtful; see the notes after them.", "values": {"formation_energy_eV_per_atom": -1.269, "energy_above_hull_meV_per_atom": 0, "cohesive_energy_eV_per_atom": 4.23, "band_gap_eV": 0.74, "gap_is_direct": false, "least_direct_gap_eV": 0.81, "density_g_per_cm3": 7.38, "volume_Å3_per_atom": 26.64, "magnetic_order": "ferromagnetic", "kind_of_order_is_decided_in_this_method": false, "net_moment_μB_per_formula_unit": 3.0, "formation_energy_with_spin_orbit_eV_per_atom": -1.257, "band_gap_with_spin_orbit_eV": 0.67, "dimensions_of_bonding": 3, "is_polar": false, "nearest_neighbours_Å": {"Au–Se": 2.55, "Np–Se": 2.86, "K–Se": 3.3}, "neighbours": {"K": "8 Se (2 at 3.30, 4 at 3.46 and 2 at 3.57 Å)", "Au": "4 Se (2 at 2.55 and 2 at 2.66 Å) [AuSe₄ tetrahedron, angles 103 to 119°]", "Np": "6 Se (2 at 2.86 and 4 at 2.87 Å) [NpSe₆ octahedron, angles 85 to 95°]", "Se1": "2 Au at 2.66 Å, 2 Np at 2.86 Å and 2 K at 3.30 Å", "Se2": "1 Au at 2.55 Å, 2 Np at 2.87 Å and 3 K (2 at 3.46 and 1 at 3.57 Å)"}, "shortest_distances_of_other_pairs_Å": {"Au–Np": 3.44, "K–Au": 3.63}, "lowest_mixture_of_other_formulas": [{"formula": "K2NpSe3", "space_group": "C2/m", "share_of_atoms": 0.333, "formation_energy_eV_per_atom": -1.635, "structure_is_from": "Alexandria"}, {"formula": "NpSe2", "space_group": "Pbcm", "share_of_atoms": 0.333, "formation_energy_eV_per_atom": -1.643, "structure_is_by_analogy": true}, {"formula": "KAuSe2", "space_group": "P4/mbm", "share_of_atoms": 0.222, "formation_energy_eV_per_atom": -0.683, "structure_is_from": "the Materials Project"}, {"formula": "Au", "share_of_atoms": 0.111}], "energy_above_that_mixture_meV_per_atom": -25}, "structure": {"cell": {"a": 4.169, "b": 14.374, "c": 10.67}, "sites": [["K", "4c", 0, 0.2492, 0.25], ["Au", "4c", 0, 0.5425, 0.25], ["Np", "4a", 0, 0, 0], ["Se", "4c", 0, 0.9276, 0.25], ["Se", "8f", 0, 0.3671, 0.5444]], "relaxed_in": "r²SCAN+rVV10", "before_relaxation": {"source": "a calculated one from the Open Quantum Materials Database", "space_group": "Cmcm", "cell": {"a": 4.202, "b": 14.893, "c": 10.719}, "sites": [["K", "4c", 0, 0.2486, 0.25], ["Au", "4c", 0, 0.5412, 0.25], ["Np", "4a", 0, 0, 0], ["Se", "4c", 0, 0.9293, 0.25], ["Se", "8f", 0, 0.3725, 0.5421]]}}, "notes_on_the_results": {"notes": ["Through its 4 Se, Au shares edges with 4 Np, and corners with 2 Au (Au–Se–Au 103°). Through its 6 Se, Np shares edges with 4 Au and 2 Np, and corners with 2 Np (Np–Se–Np 137°). That count leaves out K.", "The magnetic order is undecided, since the states that were compared may fill their orbitals differently.", "An earlier run with moments ended about 28 meV per atom below the ground state that is given, in a state of the electrons that the final runs didn't find again. So the crystal's energy is probably too high by about that, and the differences between its magnetic orders are in doubt.", "The band gap runs from the top of the valence bands at Γ in the minority spin to the bottom of the conduction bands at a point near k = (0.47, 0, 0.38) in the other. The least direct gap within one spin lies at the zone-boundary point k = (0, 1, 0). r²SCAN puts the filled 5f levels of neptunium too high and the empty ones too low, so the real gap may be much wider than r²SCAN's. Here k is in the reciprocal axes of the conventional cell.", "Spin–orbit coupling changes the gap by at most a third, and on average narrows the direct gaps by under a third of the least one, so the bands are taken not to be inverted by it."]}, "run_times": {"relaxation_and_ground_state": ["The learned potential PET-OMat, first guess at the structure, which DFT may not use (12 atoms): 8 s on 4 vCPUs (AMD EPYC).", "r²SCAN+rVV10 single point (12 atoms, 48 k-points, spin-polarised): 2.9 min on 4 vCPUs (Intel Xeon).", "r²SCAN+rVV10 single point, 16 runs (spin-polarised): from 10 s (12 atoms, 81 k-points, light settings) to 10 min (24 atoms, 60 k-points) on 16 vCPUs, summing to 39 min.", "r²SCAN+rVV10 relaxation, with its SCF unconverged (12 atoms, 81 k-points, spin-polarised): 2.4 min on 16 vCPUs (Intel Xeon).", "r²SCAN+rVV10 relaxation, 3 runs (spin-polarised): from 2.2 min (12 atoms, 144 k-points, 5 steps) to 5.2 min (12 atoms, 81 k-points, 8 steps) on 16 vCPUs (AMD EPYC), summing to 11 min.", "r²SCAN+rVV10 relaxation (24 atoms, 36 k-points, spin-polarised, 4 steps): 20 min on 32 vCPUs (Intel Xeon).", "r²SCAN+rVV10 single point with band energies, 3 runs (12 atoms, spin-polarised): from 89 s (48 k-points, bands at 15 k-points) to 2.2 min (144 k-points, bands at 100 k-points) on 16 vCPUs (AMD EPYC), summing to 5.8 min.", "r²SCAN+rVV10+SOC single point with band energies, 2 runs (12 atoms, 48 k-points): 5.2 min (bands at 15 k-points) and 15 min (with a search for the band edges over many further k-points) on 16 vCPUs (Intel Xeon).", "Together these used 32 vCPU-hours."]}}